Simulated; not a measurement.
{"formula": "Zn(N3)2", "space_group": "C2", "property": "spontaneous polarisation and its reversal", "method": {"name": "r²SCAN, by the Berry phase along a path from a relaxed non-polar structure, at 0 K", "program": "The DFT code, with our own scripts for that structure, the path, the branch and the barrier", "known_error": "In our tests on 22 ferroelectric phases, the polarisation at 0 K was typically 28% from the one measured at finite temperature and usually too high, by half or more in all five with barriers under 5 meV per atom. At worst it was 6.6 times the measured one in SrBi₂Ta₂O₉ and 3.5 times in Sn₂P₂S₆, or 1.9 and 2.3 times other published values, which we took up only after seeing those misses. No measurement tests the barrier or the field."}, "notes": ["The polarisation is the change from the reference, a non-polar structure halfway to the reversed crystal, on the one branch that the Berry phase follows over 7 points of a path from there to the crystal, which are interpolated and not relaxed. It is the charge that this route carries, and one that moves other atoms, or turns whole molecules, can give another size or the opposite sign.", "The reference was relaxed with its symmetry held, and is given with its own axes, origin and order of sites.", "The shifts of the crystal's sites run from the reference to the crystal, and are measured from the mean of the N atoms.", "The reference is the top of the path. Another route could be easier.", "The ideal field comes from the path's steepest slope of the energy against the polarisation, with the whole crystal turning over at once. Real crystals switch at far lower fields, by moving the walls between domains, if they don't break down first.", "Of six far references that were found, DFT was given only the two that a learned potential, PET-OMat, chose after relaxing each itself. No value here is the potential's.", "The remaining notes are on the crystal's structure and ground state.", "r²SCAN makes azides too stable beside N₂. So an azide can seem stable though the real one would release energy by giving off N₂.", "The gap in r²SCAN is typically 20 to 30% too narrow, by our tests."], "caution": "Some of these results are doubtful; see the notes after them.", "structure": {"cell": {"a": 10.97, "b": 5.635, "c": 7.185, "beta": 117.37}, "sites": [["Zn", "4c", 0.1412, 0, 0.931], ["N", "2a", 0, 0.4399, 0], ["N", "2a", 0, 0.641, 0], ["N", "2a", 0, 0.8579, 0], ["N", "2b", 0, 0.1806, 0.5], ["N", "4c", 0.0848, 0.1899, 0.6738], ["N", "4c", 0.1555, 0.6727, 0.4965], ["N", "4c", 0.1875, 0.6871, 0.6706], ["N", "4c", 0.2191, 0.7072, 0.856]], "relaxed_in": "r²SCAN", "starting_structure": "a calculated one from the Materials Cloud three-dimensional crystals database, as copied in the data set Massive Atomic Diversity"}, "values": {"spontaneous_polarisation_μC_per_cm2": 42.2, "switching_barrier_upper_bound_meV_per_atom": 55.4, "polar_well_depth_upper_bound_meV_per_atom": 55.4, "ideal_switching_field_upper_bound_MV_per_cm": 30.2, "its_components_along_the_axes_μC_per_cm2": {"b": -42.2}, "quanta_between_branches_μC_per_cm2": {"b": 45.8}, "shifts_along_the_polarisation_Å": {"Zn": 1.0, "N1": 0.05, "N2": 0.21, "N3": 0.28, "N4": -0.02, "N5": -0.07, "N6": 0.03, "N7": -0.05, "N8": -0.17}, "reference_band_gap_eV": 2.18, "reference_energy_above_the_crystal_meV_per_atom": 55.4, "reference_structure": {"space_group": "C2/m", "cell": {"a": 11.855, "b": 5.088, "c": 6.65, "beta": 108.15}, "sites": [["Zn", "4i", 0.3721, 0, 0.0487], ["N", "2a", 0, 0, 0], ["N", "2d", 0, 0.5, 0.5], ["N", "4g", 0, 0.2293, 0], ["N", "4i", 0.1646, 0, 0.4728], ["N", "4i", 0.1964, 0, 0.6532], ["N", "4i", 0.2199, 0, 0.8438], ["N", "4i", 0.4166, 0, 0.3513]]}}, "ground_state": {"method": "r²SCAN", "program": "dft", "energy_above_hull_meV_per_atom": 415, "magnetic_order": "none"}, "notes_on_the_results": {"notes": ["The path has a gap at every point that was calculated.", "The search went on to far references, which take a large shear, or a shift of over 1.2 Å for some atom or 0.56 Å as a root mean square. Their paths' values are printed only for comparison, since a real crystal may well not switch by so long a route.", "A far one, in space group Immm, lies 329 meV per atom above the crystal. Its unrelaxed path's barrier is 329 meV per atom, and it carries 42.2 μC/cm².", "A far one, in space group Cmmm, lies 513 meV per atom above the crystal. It gives no polarisation, since it has no gap, or one under 0.15 eV, in r²SCAN (whose gaps are usually too narrow)."]}, "run_times": {"this_property": ["r²SCAN relaxation, 3 runs (14 atoms): from 23 s (48 k-points, 14 steps) to 48 s (72 k-points, 12 steps) on 4 vCPUs (AMD EPYC), summing to 1.8 min.", "r²SCAN relaxation, 6 runs (14 atoms): from 5 s (50 k-points, 2 steps) to 14 s (384 k-points, 5 steps) on 16 vCPUs (AMD EPYC), summing to 52 s.", "r²SCAN single point with band energies, 2 runs (14 atoms): 8 s (144 k-points, bands at 131 k-points) and 11 s (50 k-points, bands at 106 k-points) on 16 vCPUs (AMD EPYC).", "r²SCAN single point with band energies, 2 runs (14 atoms): 8 s (50 k-points, bands at 5 k-points) and 17 s (144 k-points, bands at 12 k-points) on 4 vCPUs (AMD EPYC).", "r²SCAN single point with Berry-phase polarisation, 16 runs (14 atoms): from 19 s (245 k-points) to 41 s (7×7×7 k-mesh) on 16 vCPUs (AMD EPYC), summing to 7.4 min.", "r²SCAN single point with Berry-phase polarisation (14 atoms, 7×7×7 k-mesh): 86 s on 4 vCPUs (AMD EPYC).", "The learned potential PET-OMat, screening of polarisation-switching paths (14 atoms, 6 paths): 42 s on 4 vCPUs (Intel Xeon).", "Together these used 2.6 vCPU-hours."]}}